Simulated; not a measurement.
{"formula": "MgCdTe2", "space_group": "P3m1", "property": "spontaneous polarisation and its reversal", "method": {"name": "r²SCAN+rVV10, with a search for a non-polar structure from which the Berry phase could be followed, at 0 K", "program": "The DFT code, with our own scripts for that search", "known_error": "In our tests on eight crystals a second program repeated the reference's energy within about 4 meV per atom, but those references all had sound paths to their crystals, and lay less than 200 meV per atom above them."}, "notes": ["The reference was relaxed with its symmetry held, and is given with its own axes, origin and order of sites.", "The search went on to far references, which take a large shear, or a shift of over 1.2 Å for some atom or 0.56 Å as a root mean square.", "Of two far references that were found, DFT was given only the one that a learned potential, PET-OMat, chose after relaxing each itself. No value here is the potential's.", "Spin–orbit coupling, which the path leaves out, may narrow the gap along it, and if it closes the gap the polarisation doesn't hold.", "The remaining notes are on the crystal's structure and ground state.", "The gap in r²SCAN+rVV10 is typically 20 to 30% too narrow, by our tests.", "With spin–orbit coupling a gap in r²SCAN+rVV10 is usually too narrow, so it needn't be nearer the real one than the gap without."], "caution": "Some of these results are doubtful; see the notes after them.", "values": {"spontaneous_polarisation_μC_per_cm2": null, "switching_barrier_upper_bound_meV_per_atom": null, "polar_well_depth_upper_bound_meV_per_atom": null, "ideal_switching_field_upper_bound_MV_per_cm": null, "reference_energy_above_the_crystal_meV_per_atom": 119, "reference_structure": {"space_group": "P-6m2", "cell": {"a": 4.86, "c": 6.372}, "sites": [["Mg", "1a", 0, 0, 0], ["Cd", "1d", "1/3", "2/3", 0.5], ["Te", "1b", 0, 0, 0.5], ["Te", "1c", "1/3", "2/3", 0]]}}, "structure": {"cell": {"a": 4.584, "c": 7.483}, "sites": [["Mg", "1a", 0, 0, 0], ["Cd", "1b", "1/3", "2/3", 0.4951], ["Te", "1a", 0, 0, 0.6266], ["Te", "1b", "1/3", "2/3", 0.1175]], "relaxed_in": "r²SCAN+rVV10", "starting_structure": "a calculated one from the Alexandria database"}, "ground_state": {"method": "r²SCAN+rVV10", "program": "dft", "energy_above_hull_meV_per_atom": 4, "magnetic_order": "none"}, "notes_on_the_results": {"notes": ["No firm polarisation or barrier is given. The reference is a non-polar structure halfway to the reversed crystal, but it has no gap, or one under 0.15 eV, in r²SCAN+rVV10 (whose gaps are usually too narrow). Followed across the little gap that is left, its path gives a polarisation of 43.5 μC/cm² along −c and a barrier of 119 meV per atom, which are too unsure to be given as values. Each atom is taken straight to a nearby place of its kind in the reversed copy, so routes on which a group turns far, and most on which layers slide, aren't tried.", "With no firm path to it, a reference this high says little of how firmly the crystal is polar, and no depth is given for the polar well.", "A far one, in space group P4/mmm, lies 86.3 meV per atom above the crystal. It gives no polarisation, since it has no gap, or one under 0.15 eV, in r²SCAN+rVV10 (whose gaps are usually too narrow)."]}, "run_times": {"this_property": ["r²SCAN+rVV10 relaxation, 4 runs (4 atoms): from 8 s (180 k-points, 4 steps) to 13 s (75 k-points, 11 steps) on 4 vCPUs (AMD EPYC), summing to 41 s.", "r²SCAN+rVV10 relaxation (4 atoms, 1,936 k-points, 4 steps): 13 s on 16 vCPUs (AMD EPYC).", "r²SCAN+rVV10 single point (4 atoms, 384 k-points): 8 s on 4 vCPUs (AMD EPYC).", "r²SCAN+rVV10 single point with band energies, 2 runs (4 atoms, 245 k-points): 8 s (bands at 18 k-points) and 9 s (bands at 104 k-points) on 4 vCPUs (AMD EPYC).", "r²SCAN+rVV10 single point with Berry-phase polarisation, 6 runs (4 atoms, 700 k-points): 23 to 32 s each on 4 vCPUs (AMD EPYC), summing to 2.9 min.", "The learned potential PET-OMat, screening of polarisation-switching paths (4 atoms, 2 paths): 12 s on 4 vCPUs (AMD EPYC).", "Together these used 20 vCPU-minutes."]}}